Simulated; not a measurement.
{"series": "Ions by the loss of X from Si(OiPr)X3, in the gas", "what_changes": "the ligand X", "about": "These values are gathered from the members' own records, and the series may have further members that aren't given here. A pair of members is compared in the methods that have both. The methods disagree on it if two put it in opposite orders, each by more than any stated margin, and it's otherwise too close to tell if one is within that margin. Signs are counted likewise. A percentage is null where the mean size is within the margin. Agreement between methods doesn't show that they're right.", "quantities": [{"quantity": "the threshold at 0 K of dissociative attachment, with the electron on what is lost, in eV", "methods_and_checks": ["A threshold is the least energy that an electron has to bring for the parts at rest, with no barrier or resonance calculated, and a negative one means that the step gives out energy. Single points in PySCF, in a triple-zeta basis with diffuse functions (quadruple zeta for CCSD(T)), on ωB97X-D3(BJ) structures, with a shared spin–orbit shift and, unless the value is vertical, zero-point energy. A member may never have been made. Each ion has the lowest form that any start reached. Other isomers weren't searched for, and may lie lower. Thresholds of attachment aren't checked against measurements."], "members": [{"member": "e⁻ + SiH3(OiPr) → SiH2(OiPr) + H⁻ (X = H)", "ωB97M-V": 3.17, "PBE0-D3(BJ)": 3.11, "r²SCAN-D4": 3.02, "B2GP-PLYP-D3(BJ)": 3.32, "CCSD(T)": 3.2}, {"member": "e⁻ + SiMe3(OiPr) → SiMe2(OiPr) + CH3⁻ (X = Me)", "ωB97M-V": 4.01, "PBE0-D3(BJ)": 3.9, "r²SCAN-D4": 3.78, "B2GP-PLYP-D3(BJ)": 3.93, "CCSD(T)": 3.93}, {"member": "e⁻ + SiF3(OiPr) → SiF2(OiPr) + F⁻ (X = F)", "ωB97M-V": 3.73, "PBE0-D3(BJ)": 3.55, "r²SCAN-D4": 3.58, "B2GP-PLYP-D3(BJ)": 3.63, "CCSD(T)": 3.76}, {"member": "e⁻ + SiCl3(OiPr) → SiCl2(OiPr) + Cl⁻ (X = Cl)", "ωB97M-V": 1.32, "PBE0-D3(BJ)": 1.18, "r²SCAN-D4": 1.12, "B2GP-PLYP-D3(BJ)": 1.24, "CCSD(T)": 1.32}, {"member": "e⁻ + Si(NMe2)3(OiPr) → Si(NMe2)2(OiPr) + NMe2⁻ (X = NMe2, dimethylamido)", "ωB97M-V": 3.92, "PBE0-D3(BJ)": 3.66, "r²SCAN-D4": 3.48, "B2GP-PLYP-D3(BJ)": 3.81}, {"member": "e⁻ + Si(OMe)3(OiPr) → Si(OMe)2(OiPr) + OCH3⁻ (X = OMe, methoxo)", "ωB97M-V": 3.9, "PBE0-D3(BJ)": 3.65, "r²SCAN-D4": 3.57, "B2GP-PLYP-D3(BJ)": 3.82}], "agreement": {"margin": 0.05, "all methods": {"on_each_member's_sign": {"agree": 6, "disagree": 0}, "on_each_pair's_order": {"agree": 12, "disagree": 1, "too_close_to_tell": 2}}, "PBE0-D3(BJ) against ωB97M-V": {"on_each_member's_sign": {"agree": 6, "disagree": 0}, "on_each_pair's_order": {"agree": 14, "disagree": 0, "too_close_to_tell": 1}, "mean_difference": -0.167, "mean_absolute_difference_as_percent_of_the_mean_size": 5.0, "mean_absolute_difference_in_changes_between_members_as_percent_of_their_mean_size": 9.2}, "r²SCAN-D4 against ωB97M-V": {"on_each_member's_sign": {"agree": 6, "disagree": 0}, "on_each_pair's_order": {"agree": 12, "disagree": 1, "too_close_to_tell": 2}, "mean_difference": -0.25, "mean_absolute_difference_as_percent_of_the_mean_size": 7.5, "mean_absolute_difference_in_changes_between_members_as_percent_of_their_mean_size": 12.7}, "B2GP-PLYP-D3(BJ) against ωB97M-V": {"on_each_member's_sign": {"agree": 6, "disagree": 0}, "on_each_pair's_order": {"agree": 14, "disagree": 0, "too_close_to_tell": 1}, "mean_difference": -0.05, "mean_absolute_difference_as_percent_of_the_mean_size": 3.0, "mean_absolute_difference_in_changes_between_members_as_percent_of_their_mean_size": 8.6}, "CCSD(T) against ωB97M-V": {"on_each_member's_sign": {"agree": 4, "disagree": 0}, "on_each_pair's_order": {"agree": 6, "disagree": 0}, "mean_difference": -0.005, "mean_absolute_difference_as_percent_of_the_mean_size": 1.1, "mean_absolute_difference_in_changes_between_members_as_percent_of_their_mean_size": 4.2}}}, {"quantity": "the threshold at 0 K of dissociative ionisation, in eV", "methods_and_checks": ["A threshold is the least energy that an electron has to bring for the parts at rest, with no barrier or resonance calculated, and a negative one means that the step gives out energy. Single points in PySCF, in a triple-zeta basis with diffuse functions (quadruple zeta for CCSD(T)), on ωB97X-D3(BJ) structures, with a shared spin–orbit shift and, unless the value is vertical, zero-point energy. A member may never have been made. Each ion has the lowest form that any start reached. Other isomers weren't searched for, and may lie lower. The check that follows covers only the members that are marked as within it. On 16 measured thresholds of dissociative ionisation (of halomethanes, three hydrides and three carbonyls), ωB97M-V is off by a mean of 0.25 eV (2.1%), which passes the limit of 3% that was set beforehand, as do its trends."], "members": [{"member": "e⁻ + SiH3(OiPr) → SiH2(OiPr)⁺ + H + 2 e⁻ (X = H)", "ωB97M-V": 10.6, "PBE0-D3(BJ)": 10.57, "r²SCAN-D4": 10.63, "B2GP-PLYP-D3(BJ)": 10.53, "CCSD(T)": 10.7}, {"member": "e⁻ + SiMe3(OiPr) → SiMe2(OiPr)⁺ + CH3 + 2 e⁻ (X = Me)", "ωB97M-V": 9.74, "PBE0-D3(BJ)": 9.69, "r²SCAN-D4": 9.56, "B2GP-PLYP-D3(BJ)": 9.65, "CCSD(T)": 9.83}, {"member": "e⁻ + SiF3(OiPr) → SiF2(OiPr)⁺ + F + 2 e⁻ (X = F)", "ωB97M-V": 14.51, "PBE0-D3(BJ)": 14.43, "r²SCAN-D4": 14.53, "B2GP-PLYP-D3(BJ)": 14.5, "CCSD(T)": 14.66}, {"member": "e⁻ + SiCl3(OiPr) → SiCl2(OiPr)⁺ + Cl + 2 e⁻ (X = Cl)", "ωB97M-V": 11.84, "PBE0-D3(BJ)": 11.83, "r²SCAN-D4": 11.84, "B2GP-PLYP-D3(BJ)": 11.75, "CCSD(T)": 11.87}, {"member": "e⁻ + Si(NMe2)3(OiPr) → Si(NMe2)2(OiPr)⁺ + NMe2 + 2 e⁻ (X = NMe2, dimethylamido)", "ωB97M-V": 9.44, "PBE0-D3(BJ)": 9.31, "r²SCAN-D4": 9.17, "B2GP-PLYP-D3(BJ)": 9.35}, {"member": "e⁻ + Si(OMe)3(OiPr) → Si(OMe)2(OiPr)⁺ + OCH3 + 2 e⁻ (X = OMe, methoxo)", "ωB97M-V": 11.15, "PBE0-D3(BJ)": 11.01, "r²SCAN-D4": 10.99, "B2GP-PLYP-D3(BJ)": 11.13}], "agreement": {"margin": 0.05, "all methods": {"on_each_member's_sign": {"agree": 6, "disagree": 0}, "on_each_pair's_order": {"agree": 15, "disagree": 0}}, "PBE0-D3(BJ) against ωB97M-V": {"on_each_member's_sign": {"agree": 6, "disagree": 0}, "on_each_pair's_order": {"agree": 15, "disagree": 0}, "mean_difference": -0.0733, "mean_absolute_difference_as_percent_of_the_mean_size": 0.7, "mean_absolute_difference_in_changes_between_members_as_percent_of_their_mean_size": 3.0}, "r²SCAN-D4 against ωB97M-V": {"on_each_member's_sign": {"agree": 6, "disagree": 0}, "on_each_pair's_order": {"agree": 15, "disagree": 0}, "mean_difference": -0.0933, "mean_absolute_difference_as_percent_of_the_mean_size": 1.0, "mean_absolute_difference_in_changes_between_members_as_percent_of_their_mean_size": 7.0}, "B2GP-PLYP-D3(BJ) against ωB97M-V": {"on_each_member's_sign": {"agree": 6, "disagree": 0}, "on_each_pair's_order": {"agree": 15, "disagree": 0}, "mean_difference": -0.0617, "mean_absolute_difference_as_percent_of_the_mean_size": 0.5, "mean_absolute_difference_in_changes_between_members_as_percent_of_their_mean_size": 2.0}, "CCSD(T) against ωB97M-V": {"on_each_member's_sign": {"agree": 4, "disagree": 0}, "on_each_pair's_order": {"agree": 6, "disagree": 0}, "mean_difference": 0.0925, "mean_absolute_difference_as_percent_of_the_mean_size": 0.8, "mean_absolute_difference_in_changes_between_members_as_percent_of_their_mean_size": 2.4}}}, {"quantity": "the threshold at 0 K of dissociative attachment, with the electron on what remains, in eV", "methods_and_checks": ["A threshold is the least energy that an electron has to bring for the parts at rest, with no barrier or resonance calculated, and a negative one means that the step gives out energy. Single points in PySCF, in a triple-zeta basis with diffuse functions (quadruple zeta for CCSD(T)), on ωB97X-D3(BJ) structures, with a shared spin–orbit shift and, unless the value is vertical, zero-point energy. A member may never have been made. Each ion has the lowest form that any start reached. Other isomers weren't searched for, and may lie lower. Thresholds of attachment aren't checked against measurements."], "members": [{"member": "e⁻ + SiH3(OiPr) → SiH2(OiPr)⁻ + H (X = H)", "ωB97M-V": 2.55, "PBE0-D3(BJ)": 2.5, "r²SCAN-D4": 2.56, "B2GP-PLYP-D3(BJ)": 2.66, "CCSD(T)": 2.61}, {"member": "e⁻ + SiMe3(OiPr) → SiMe2(OiPr)⁻ + CH3 (X = Me)", "ωB97M-V": 3.0, "PBE0-D3(BJ)": 2.97, "r²SCAN-D4": 2.84, "B2GP-PLYP-D3(BJ)": 2.99, "CCSD(T)": 2.94}, {"member": "e⁻ + SiF3(OiPr) → SiF2(OiPr)⁻ + F (X = F)", "ωB97M-V": 4.87, "PBE0-D3(BJ)": 4.85, "r²SCAN-D4": 5.05, "B2GP-PLYP-D3(BJ)": 5.03, "CCSD(T)": 5.04}, {"member": "e⁻ + SiCl3(OiPr) → SiCl2(OiPr)⁻ + Cl (X = Cl)", "ωB97M-V": 2.2, "PBE0-D3(BJ)": 2.27, "r²SCAN-D4": 2.35, "B2GP-PLYP-D3(BJ)": 2.26, "CCSD(T)": 2.25}, {"member": "e⁻ + Si(NMe2)3(OiPr) → Si(NMe2)2(OiPr)⁻ + NMe2 (X = NMe2, dimethylamido)", "ωB97M-V": 3.11, "PBE0-D3(BJ)": 3.02, "r²SCAN-D4": 2.87, "B2GP-PLYP-D3(BJ)": 3.21}, {"member": "e⁻ + Si(OMe)3(OiPr) → Si(OMe)2(OiPr)⁻ + OCH3 (X = OMe, methoxo)", "ωB97M-V": 3.79, "PBE0-D3(BJ)": 3.69, "r²SCAN-D4": 3.7, "B2GP-PLYP-D3(BJ)": 3.98}], "agreement": {"margin": 0.05, "all methods": {"on_each_member's_sign": {"agree": 6, "disagree": 0}, "on_each_pair's_order": {"agree": 14, "disagree": 0, "too_close_to_tell": 1}}, "PBE0-D3(BJ) against ωB97M-V": {"on_each_member's_sign": {"agree": 6, "disagree": 0}, "on_each_pair's_order": {"agree": 14, "disagree": 0, "too_close_to_tell": 1}, "mean_difference": -0.0367, "mean_absolute_difference_as_percent_of_the_mean_size": 1.8, "mean_absolute_difference_in_changes_between_members_as_percent_of_their_mean_size": 6.3}, "r²SCAN-D4 against ωB97M-V": {"on_each_member's_sign": {"agree": 6, "disagree": 0}, "on_each_pair's_order": {"agree": 14, "disagree": 0, "too_close_to_tell": 1}, "mean_difference": -0.025, "mean_absolute_difference_as_percent_of_the_mean_size": 4.3, "mean_absolute_difference_in_changes_between_members_as_percent_of_their_mean_size": 18.2}, "B2GP-PLYP-D3(BJ) against ωB97M-V": {"on_each_member's_sign": {"agree": 6, "disagree": 0}, "on_each_pair's_order": {"agree": 15, "disagree": 0}, "mean_difference": 0.102, "mean_absolute_difference_as_percent_of_the_mean_size": 3.2, "mean_absolute_difference_in_changes_between_members_as_percent_of_their_mean_size": 7.6}, "CCSD(T) against ωB97M-V": {"on_each_member's_sign": {"agree": 4, "disagree": 0}, "on_each_pair's_order": {"agree": 6, "disagree": 0}, "mean_difference": 0.055, "mean_absolute_difference_as_percent_of_the_mean_size": 2.7, "mean_absolute_difference_in_changes_between_members_as_percent_of_their_mean_size": 8.3}}}]}